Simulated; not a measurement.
{"formula": "In4PbBi3", "space_group": "I4/mcm", "property": "relaxed structure and formation energy", "method": {"name": "r²SCAN+rVV10", "program": "dft", "known_error": "On compounds with a large volume per atom in our tests, it missed measured formation enthalpies by 0.06 eV per atom and volumes by 1.7% on average. Its competing phases and elements may have used any of our builds. Put on one zero, their energies agreed within 0.13 meV per atom in nine of ten, but about one magnetic run in fifty ended in another state."}, "notes": ["A learned potential took the relaxation's first steps, and DFT finished it. No distortion of lower symmetry was looked for, except any that an order of spins or orbitals brings, so the crystal may be unstable against one.", "The hull is built from a list of measured and predicted phases of these elements, in the same method. Most of those were relaxed by a learned potential and then loosely by DFT, which in a few left the potential's cell as it was.", "Without spin–orbit coupling, which lowers free atoms of Tl, Pb, Bi and Po, the cohesive energy is too high.", "The states at the Fermi level are averaged over about 0.1 eV.", "A label such as Bi1 counts that element's sites, in the structure's order.", "The formation energy is relative to fcc In, fcc Pb and rhombohedral Bi.", "Our list of phases has no other structure of this formula, so none was compared."], "structure": {"cell": {"a": 8.423, "c": 13.114}, "sites": [["In", "16l", 0.1468, 0.6468, 0.1666], ["Pb", "4c", 0, 0, 0], ["Bi", "4a", 0, 0, 0.25], ["Bi", "8h", 0.3537, 0.8537, 0]], "relaxed_in": "r²SCAN+rVV10", "before_relaxation": {"source": "a calculated one from the Materials Project", "space_group": "I4/mcm", "cell": {"a": 8.461, "c": 13.739}, "sites": [["In", "16l", 0.1511, 0.6511, 0.1655], ["Pb", "4c", 0, 0, 0], ["Bi", "4a", 0, 0, 0.25], ["Bi", "8h", 0.3622, 0.8622, 0]]}}, "values": {"formation_energy_eV_per_atom": 0.024, "energy_above_hull_meV_per_atom": 53, "cohesive_energy_eV_per_atom": 2.64, "band_gap_eV": 0.0, "states_at_fermi_level_per_eV_per_atom": 0.41, "unenhanced_sommerfeld_coefficient_mJ_per_K2_per_mol_of_atoms": 0.98, "density_g_per_cm3": 9.23, "volume_Å3_per_atom": 29.08, "magnetic_order": "none", "formation_energy_with_spin_orbit_eV_per_atom": 0.017, "band_gap_with_spin_orbit_eV": 0.0, "states_at_fermi_level_with_spin_orbit_per_eV_per_atom": 0.42, "dimensions_of_bonding": 3, "is_polar": false, "nearest_neighbours_Å": {"Pb–Bi": 3.22, "In–In": 3.29}, "neighbours": {"In": "4 In (1 at 3.29, 2 at 3.30 and 1 at 3.50 Å) and 5 Bi (1 at 3.29, 2 at 3.30 and 2 at 3.40 Å)", "Pb": "6 Bi (4 at 3.22 and 2 at 3.28 Å) [octahedron]", "Bi1": "2 Pb at 3.28 Å and 8 In at 3.40 Å", "Bi2": "2 Pb at 3.22 Å, 6 In (2 at 3.29 and 4 at 3.30 Å) and 1 Bi at 3.49 Å"}, "shortest_distances_of_other_pairs_Å": {"In–Pb": 3.89}, "lowest_mixture_of_other_formulas": [{"formula": "InBi", "space_group": "F-43m", "share_of_atoms": 0.75, "formation_energy_eV_per_atom": -0.04, "structure_is_from": "the Materials Project"}, {"formula": "In", "share_of_atoms": 0.125}, {"formula": "Pb", "share_of_atoms": 0.125}], "energy_above_that_mixture_meV_per_atom": 53}, "notes_on_the_results": {"notes": ["The values with spin–orbit coupling rest on a further run, with no atom moved. All the others leave it out. The coupling's change in the states at the Fermi level is only rough, above all near a band's edge, since its tetrahedra aren't corrected for the bands' curvature.", "The InBi in the mixture lies 13 meV per atom below a measured form, which is in space group P4/nmm (COD 9008957).", "The relaxed crystal is itself among the listed phases, one from the Materials Project, and the Materials Project or the COD lists a sample in its space group.", "No lower state came from starting with parallel or opposed spins."]}, "run_times": {"relaxation_and_ground_state": ["r²SCAN+rVV10 single point, 11 runs: from 7 s (16 atoms, 75 k-points, light settings) to 52 s (16 atoms, 75 k-points, spin-polarised, light settings) on 4 vCPUs, summing to 4.5 min.", "r²SCAN+rVV10 relaxation (16 atoms, 5×5×5 k-mesh, 6 steps): 26 s on 4 vCPUs (Intel Xeon 6975P-C).", "r²SCAN+rVV10 single point with band energies (16 atoms, 5×5×5 k-mesh, bands at 61 k-points): 46 s on 4 vCPUs (Intel Xeon 6975P-C).", "r²SCAN+rVV10 single point with density of states (16 atoms, 75 k-points, 600-point k-mesh for the density of states): 70 s on 4 vCPUs (Intel Xeon Platinum 8375C).", "r²SCAN+rVV10+SOC single point with density of states (16 atoms, 75 k-points, 600-point k-mesh for the density of states): 4 s on one H100 GPU.", "Together these used 28 vCPU-minutes and 4 s of an H100."]}}